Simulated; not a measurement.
{"formula": "Mg3Al2Si3O12", "space_group": "Ia-3d", "property": "the optical frequencies, with the atoms that move in each", "method": {"name": "lattice dynamics at Γ, starting from the crystal as relaxed in RPBE", "program": "our DFT code", "run_in": "RPBE", "as_run": ["Our DFT code calculated the vibrations at Γ by perturbation theory in RPBE, for the relaxed crystal."], "in_general": "The harmonic frequencies at the zone centre of the primitive cell are calculated in the ground state's own method and magnetic order, for a metal or an insulator. They leave out the longitudinal shift, anharmonicity and the rest of the zone, so they can't show that a crystal is stable. Against 15 or more crystals' measurements, r²SCAN's and HSE06's highest frequency was typically 2 or 3% off, more if soft. Our DFT code gives the force constants, or VASP the forces on displaced atoms, from which our own scripts take them. The scripts impose the crystal's symmetry and the acoustic sum rule, and find the modes."}, "notes": ["Our DFT code calculated the vibrations at Γ by perturbation theory in RPBE, for the relaxed crystal."], "structure": {"cell": {"a": 11.674}, "sites": [["Mg", "24c", 0.125, 0, 0.25], ["Al", "16a", 0, 0, 0], ["Si", "24d", 0.375, 0, 0.25], ["O", "96h", 0.0327, 0.5493, 0.3464]], "relaxed_in": "RPBE", "starting_structure": "a measured one from the Crystallography Open Database"}, "values": {"lowest_optical_vibration_at_Γ_in_cm⁻¹": 83, "highest_vibration_at_Γ_without_the_longitudinal_shift_in_cm⁻¹": 1001}, "notes_on_the_results": {"notes": ["Optical vibrations at Γ in cm⁻¹, each with the element that has the largest share of its kinetic energy: 83 (×3, 83% Mg), 92 (×3, 92% Mg), 97 (×3, 80% Mg), 129 (×3, 57% O), 131 (×3, 88% Mg), 133 (73% O), 154 (×3, 64% Mg), 160 (×3, 77% O), 172 (×3, 76% Mg), 183 (×3, 55% O), 190 (×3, 66% O), 194 (×3, 60% Mg), 195 (×2, 45% Mg), 196 (×2, 57% O), 200 (×3, 60% O), 207 (×3, 52% O), 218 (62% Mg), 241 (×3, 45% O), 248 (×3, 80% Mg), 251 (×3, 79% O), 257 (×3, 84% O), 269 (×3, 47% O), 269 (×3, 63% O), 272 (×2, 74% Mg), 283 (82% Mg), 286 (71% O), 287 (×2, 95% O), 292 (54% O), 298 (×3, 64% O), 302 (×3, 81% Mg), 308 (×3, 40% Mg), 313 (×2, 62% O), 315 (×3, 67% O), 321 (×3, 50% O), 325 (×2, 68% O), 325 (×3, 76% O), 328 (×3, 84% O), 328 (×3, 77% O), 332 (100% O), 349 (57% O), 350 (×2, 78% O), 351 (×2, 86% O), 355 (×3, 58% O), 356 (×3, 73% O), 358 (×3, 86% O), 371 (84% O), 374 (×3, 62% O), 392 (×3, 47% Al), 400 (×2, 52% O), 415 (82% O), 420 (×3, 58% O), 421 (×3, 62% Al), 432 (62% O), 445 (×3, 85% O), 448 (×3, 92% O), 458 (×3, 90% O), 466 (×3, 66% O), 468 (×2, 51% O), 475 (×3, 74% O), 483 (68% Al), 485 (×3, 73% O), 489 (×2, 98% O), 493 (×3, 49% O), 499 (×3, 49% O), 519 (×2, 79% O), 526 (100% O), 538 (×3, 87% O), 540 (×3, 51% O), 553 (62% O), 560 (×3, 91% O), 588 (×3, 71% O), 594 (×2, 74% O), 604 (×3, 65% O), 608 (×3, 79% O), 619 (×2, 63% O), 628 (×3, 62% O), 665 (70% O), 794 (×3, 61% O), 808 (×3, 57% O), 813 (×2, 100% O), 814 (×3, 59% O), 817 (×3, 75% O), 831 (×3, 94% O), 842 (×3, 61% O), 842 (×3, 57% O), 851 (98% O), 854 (×3, 67% O), 854 (×2, 91% O), 868 (100% O), 879 (×2, 55% O), 879 (×2, 53% O), 892 (×3, 70% O), 911 (×3, 59% O), 912 (×3, 68% O), 967 (64% O), 980 (57% O), 1001 (×3, 61% O). In a polar crystal these are the transverse frequencies.", "Each element's frequency in cm⁻¹, if one of its atoms moved in every primitive cell, all in step, with the other atoms held, as a root mean square over sites and directions: Mg 241, Al 426, Si 627 and O 543. The root mean square of all the frequencies at Γ, with the three acoustic ones as zero, is 512 cm⁻¹."]}, "run_times": {"this_calculation": ["Our DFT code, RPBE DFPT Γ-point phonons with their ground state (80 atoms, 3×3×3 k-mesh): 2.4 min on 16 vCPUs (AMD EPYC)."]}}